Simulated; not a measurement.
{"what": "The least recoil energy that knocks H off a surface, as in sputtering and in the ion step of plasma atomic layer etching", "surface": "Si₀.₅Ge₀.₅(100)-(2×1), with one H on each dimer atom, then modified (added O: 16 in the cell, or 13.1 per nm²)", "kick": "It's given to the H atom, along the outward normal.", "series": "Other records change the material, its ending, the modifier, its coverage, the kicked atoms or the angle.", "method": "Born–Oppenheimer molecular dynamics in plane-wave PAW DFT, with r²SCAN in VASP, a cutoff of 400 eV and no dipole correction. It has a shifted 2×2 mesh, Gaussian smearing of 0.08 eV, whose free energy it follows, and the PAW files Ge, H, O and Si.", "search": "The kicked atoms are given one common velocity, and the rest start still, at 0 K. Velocity Verlet moves them on VASP's forces, with no thermostat and a time step that keeps each move under about 0.1 Å. As bonds stretch, the electrons are solved again from spin-polarised starts, and a lower state is taken. A trial near the threshold then goes back to about where that state became the lower. The energy that it still gains is added to the outward motion of the kicked atoms and their ligands. A trial ends once the leading atom has turned back, or has come clear, with whatever it carries, by 2.5 Å more than the covalent radii's sum and at least 4 Å, or by 0.8 Å less once it's over the whole slab and pulled by under 0.2 eV/Å. One that does neither in 1.6 ps or 700 steps, or that nears the slab's next image, counts as not leaving. One that is clear counts as leaving if it has energy to spare. That is its kinetic energy along the normal, less the binding that remains and the numerical drift of the total energy, of which a hot molecule, or one with atoms that weren't kicked, is charged only its rise's share. The binding comes from the slab and the fragment calculated apart, each neutral and as it stands. Kicks are tried until one that takes it off and one that doesn't lie within 6%. That assumes that a stronger kick never does less, which can fail where the atom runs into others or can take them with it. Where that seemed likely, a weaker kick was tried too.", "limits": "This is one site and one direction, and counts only the first flight. What leaves is taken to be neutral, and the electrons stay in their lowest state that was found. Their total spin is free to change, which a real flight may be too quick for, and would then cost more. There are no vibrations, which would spread the threshold, and no spin–orbit coupling, which would lower it for a heavy open-shell atom. It isn't the ion energy at which sputtering begins, since an ion passes on only part of its energy, and that has to be turned outwards.", "check_against_measurements": "Three thresholds in r²SCAN were checked against electron-beam damage. A threshold's largest part is the energy to free an atom, which was checked by 24 elements' cohesive energies, without zero-point or spin–orbit terms. In r²SCAN those are a mean of 0.36 eV (6%) off, and the differences between elements 0.51 eV (25%), of which 94% have the right sign. The three thresholds meet the marks that were set beforehand, and those differences miss theirs, of 20%. Neither check has a surface of this sort, so it's unchecked.", "slab": "Ge₂₈H₂₄O₁₆Si₂₈, over 122 Å². The slab was cut from the bulk crystal, with 7 atomic layers and an H-capped back. The lowest 2 layers and their H are held. Of the surface before its modification: The alloy is one random arrangement, with each layer half Ge and every dimer Si–Ge, whereas Ge gathers at a real face. The modified layer is the lowest, in r²SCAN+rVV10 in our DFT code, of those that learned potentials proposed after 17,257 trial structures. A plasma leaves a layer that is less ordered, and often thicker. Its lattice is r²SCAN+rVV10's, from our DFT code. Its free atoms were relaxed in r²SCAN in VASP, to a largest force of 0.04 eV/Å.", "threshold_in_r²SCAN": {"eV": 6.64, "between_eV": [6.466, 6.822], "found": "as the middle of those two kicks, to within 2.7%", "the_H_leaves_just_above_it_as": "H", "ratio_to_the_frozen_removal_energy": 1.27}, "the_kicked_atoms": {"about": "In r²SCAN, before the kick. Bonds are judged by distance, up to 1.25 times the covalent radii's sum, but none is counted between a compound's cations, and only one for an H on a non-metal. Bader's charges scatter by about 0.1 e between like atoms, and divide a bond between the host's own atoms unreliably.", "kicked_mass_Da": 1.0, "depth_of_the_H_under_the_highest_atom_Å": 0.0, "bonds_to_the_rest_Å": {"H–O": [0.96]}, "Bader_charges_e": {"the_kicked_H": 0.66, "mean_of_the_atoms_that_hold_it": {"O": -1.46}}, "the_slab's_gap_on_these_k_points_eV": 1.45}, "frozen_removal_energy": {"about": "The energy to take the kicked atoms far away with every atom frozen, theirs and the slab's, as single points on the r²SCAN structure. The slab and the free atoms are each neutral, and each the lowest that a few starting spins led to. The other methods start from r²SCAN's electronic states, and only rVV10 has long-range dispersion. Nothing relaxes, so it's more than a desorption energy.", "eV": {"r²SCAN": 5.22, "r²SCAN+rVV10": 5.24, "PBEsol": 5.23, "RPBE": 4.93, "HSE06": 5.39}, "the_methods": "agree that it costs energy", "spread_eV": 0.46, "spread_%_of_r²SCAN's": 8.8, "moments_in_r²SCAN_μB": {"free H": 1, "the slab that is left": 0.75}}, "trials_in_r²SCAN": [{"kick_eV": 6.466, "outcome": "the H turned back", "after_fs": 13, "steps_calculated": 38, "highest_rise_Å": 1.61, "gained_by_changes_of_spin_state_eV": 0.01, "drift_of_the_total_energy_%_of_the_kick": 0.1}, {"kick_eV": 6.822, "outcome": "H leaves", "after_fs": 21, "steps_calculated": 56, "highest_rise_Å": 2.34, "kinetic_energy_along_the_normal_eV": 0.07, "binding_that_remains_eV": 0.02, "spare_eV": 0.04, "gained_by_changes_of_spin_state_eV": 0.03, "drift_of_the_total_energy_%_of_the_kick": 0.1}, {"kick_eV": 7.609, "outcome": "H leaves", "after_fs": 14, "steps_calculated": 46, "highest_rise_Å": 2.95, "kinetic_energy_along_the_normal_eV": 1.27, "binding_that_remains_eV": 0.01, "spare_eV": 1.24, "gained_by_changes_of_spin_state_eV": 0.02, "drift_of_the_total_energy_%_of_the_kick": 0.2}], "the_slowest_flight_that_left": {"about": "In r²SCAN, after the kick of 6.822 eV. The rise, the kinetic energy and the pull are along the normal, for the centre of mass of the kicked atoms with any ligands that hung on them, less any that have broken away. Their moment is that within the PAW spheres, which hold only part of it.", "columns": ["fs", "rise_Å", "kinetic_energy_eV", "the_cell's_potential_energy_eV", "pull_back_eV_per_Å", "moment_μB"], "rows": [[1.53, 0.54, 5.55, 1.17, 4.63, 0.0], [3.34, 1.04, 2.79, 3.38, 5.67, 0.0], [6.22, 1.52, 0.72, 4.84, 2.6, 0.22], [12.96, 2.01, 0.12, 5.18, 0.4, 0.36]], "hardest_pull_eV_per_Å": 5.73, "at_a_rise_of_Å": 0.96, "as_H_comes_clear": {"angle_from_the_normal_deg": 77, "kinetic_energy_of_its_sideways_motion_eV": 1.28, "kinetic_energy_of_the_slab_eV": 0.27, "largest_move_of_an_atom_of_the_slab_Å": 0.16}}, "least_energy_of_a_particle_that_could_give_the_kick": {"about": "By the kinematics of one elastic head-on collision, from the r²SCAN threshold. They hold only for one direct hit from behind the atom, as by an electron that has crossed a thin foil, and aren't thresholds for a plasma's ions.", "an_ion_eV": {"He": 10.3, "Ne": 36.7, "Ar": 69.2, "Kr": 141.0, "Xe": 220.0}, "an_electron_keV": 3.05}, "tests_of_the_method": {"The frozen removal energy in r²SCAN on a Γ-centred 3×3 mesh": {"eV": 5.22, "difference_eV": 0.0, "difference_%": 0.1}}, "structure": {"about": "In Å, with atoms counted from 0.", "cell": [[11.067, 0.0, 0.0], [0.0, 11.067, 0.0], [0.0, 0.0, 27.6]], "symbols": ["Si", "Si", "Ge", "Si", "Ge", "Si", "Ge", "Ge", "Ge", "Si", "Ge", "Si", "Si", "Si", "Ge", "Ge", "H", "H", "H", "H", "H", "H", "H", "H", "H", "H", "H", "H", "H", "H", "H", "H", "Si", "Ge", "Ge", "Si", "Ge", "Si", "Si", "Ge", "Si", "Ge", "Si", "Ge", "Si", "Ge", "Ge", "Si", "Ge", "Si", "Si", "Ge", "Si", "Ge", "Ge", "Si", "Si", "Ge", "Ge", "Ge", "Si", "Si", "Si", "Ge", "Si", "H", "O", "H", "O", "O", "O", "H", "H", "O", "O", "O", "O", "O", "O", "Ge", "Si", "Si", "Ge", "Si", "Ge", "Ge", "H", "H", "O", "H", "O", "O", "H", "O", "O", "O"], "positions": [[8.3, 5.533, 2.959], [0.0, 8.3, 2.959], [8.3, 0.0, 2.959], [0.0, 2.767, 2.959], [2.767, 5.533, 2.959], [5.533, 8.3, 2.959], [2.767, 0.0, 2.959], [5.533, 2.767, 2.959], [9.683, 4.15, 4.343], [1.383, 6.917, 4.343], [9.683, 9.683, 4.343], [1.383, 1.383, 4.343], [4.15, 4.15, 4.343], [6.917, 6.917, 4.343], [4.15, 9.683, 4.343], [6.917, 1.383, 4.343], [7.483, 4.721, 2.046], [9.133, 6.326, 2.044], [0.831, 9.102, 2.049], [10.237, 7.505, 2.044], [7.467, 10.225, 2.018], [9.121, 0.841, 2.006], [10.257, 1.954, 2.036], [0.807, 3.582, 2.037], [3.584, 6.371, 2.0], [1.93, 4.685, 2.029], [6.342, 9.119, 2.042], [4.724, 7.488, 2.036], [1.928, 10.234, 2.017], [3.598, 0.842, 2.015], [6.372, 3.599, 2.017], [4.704, 1.916, 2.021], [0.06, 5.529, 5.738], [2.706, 8.32, 5.686], [11.059, 0.012, 5.729], [2.757, 2.778, 5.714], [5.542, 5.517, 5.712], [8.272, 8.295, 5.677], [5.531, 11.091, 5.768], [8.356, 2.725, 5.816], [1.512, 4.222, 7.129], [4.161, 7.015, 7.066], [1.333, 9.655, 7.071], [4.112, 1.41, 7.186], [6.921, 4.135, 7.089], [9.627, 6.892, 7.042], [6.953, 9.691, 7.13], [9.69, 1.259, 7.217], [2.809, 5.668, 8.537], [5.664, 8.201, 8.455], [2.857, 10.785, 8.404], [5.516, 2.946, 8.62], [8.281, 5.456, 8.407], [10.909, 8.389, 8.455], [8.233, 11.135, 8.662], [0.425, 3.134, 8.913], [4.179, 9.376, 9.734], [6.811, 1.525, 10.069], [9.658, 4.222, 9.899], [1.092, 6.891, 9.854], [9.612, 9.71, 9.988], [2.127, 1.453, 10.792], [5.043, 0.74, 11.45], [8.346, 2.834, 11.364], [0.738, 10.399, 12.264], [9.27, 1.938, 12.212], [5.359, 0.707, 13.036], [5.416, -0.195, 13.409], [3.701, 1.659, 11.156], [1.33, 11.921, 12.066], [0.064, 10.263, 13.733], [-0.65, 10.858, 13.977], [0.211, 5.276, 12.503], [-0.211, 1.771, 8.271], [1.91, 9.286, 12.224], [4.808, -0.781, 10.947], [1.463, 2.809, 10.171], [1.955, 0.365, 9.616], [8.412, 8.924, 10.773], [4.68, 4.93, 9.999], [7.967, 7.544, 11.505], [5.918, 7.624, 13.827], [6.647, 6.496, 9.787], [10.583, 5.821, 11.311], [2.719, 8.074, 11.106], [3.78, 5.984, 12.095], [2.793, 5.134, 12.926], [7.578, 3.763, 12.326], [9.358, 6.772, 11.865], [4.2, 9.048, 14.201], [5.077, 9.034, 13.801], [6.373, 7.364, 15.363], [6.598, 6.467, 15.625], [7.202, 7.905, 12.877], [5.084, 6.35, 13.298], [-0.401, 10.24, 11.101]], "held_atoms": [0, 1, 2, 3, 4, 5, 6, 7, 8, 9, 10, 11, 12, 13, 14, 15, 16, 17, 18, 19, 20, 21, 22, 23, 24, 25, 26, 27, 28, 29, 30, 31], "kicked_atoms": [92], "direction_of_the_kick": [0, 0, 1], "moves_of_over_0.2_Å_by_the_end_of_the_trial_at_6.822_eV": {"H 92": [-1.03, 2.71, 2.34]}}, "run_times": ["r²SCAN relaxation in VASP (96 atoms): 1,753 s on 32 vCPUs (AMD EPYC).", "single point in VASP (r²SCAN), 6 runs (95 to 96 atoms): 96 to 1,299 s each on 32 vCPUs (AMD EPYC).", "single points of a free atom or molecule in VASP, in several spin states (r²SCAN) (1 atoms): 19 s on 16 vCPUs (Intel Xeon).", "a leg of a r²SCAN trajectory in VASP, 9 runs (96 atoms): 1,818 to 5,694 s each on 32 vCPUs (AMD EPYC, Intel Xeon).", "single points in VASP (r²SCAN, r²SCAN+rVV10, PBEsol, RPBE), 2 runs (95 to 96 atoms): 158 to 1,140 s each on 32 vCPUs (AMD EPYC, Intel Xeon).", "single points of a free atom or molecule in VASP, in several spin states (r²SCAN, r²SCAN+rVV10, PBEsol, RPBE) (1 atoms): 44 s on 16 vCPUs (Intel Xeon).", "r²SCAN single point in VASP, with Bader's charges by critic2 (96 atoms): 160 s on 32 vCPUs (Intel Xeon).", "single points in VASP (r²SCAN, HSE06), 2 runs (95 to 96 atoms): 2,006 to 3,902 s each on 32 vCPUs (AMD EPYC, Intel Xeon).", "single points of a free atom or molecule in VASP, in several spin states (r²SCAN, HSE06) (1 atoms): 64 s on 16 vCPUs (AMD EPYC)."]}